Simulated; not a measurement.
{"formula": "In4Se", "space_group": "I4/m", "property": "surface energy and work function", "of": {"face": "(1 1 0)", "termination": "In, with In at 1.03 Å and Se at 2.15 Å beneath it as cut"}, "method": {"name": "r²SCAN+rVV10 on a slab", "program": "dft"}, "notes": ["The cut breaks 27.4 In–In (3.29 to 3.32 Å) bonds per nm², for the two new faces together.", "The slab is bare and stoichiometric. A learned potential (PET-OMat) chose its cut and starting positions, from which r²SCAN+rVV10 relaxed it."], "caution": "Some of these results are doubtful; see the notes after them.", "structure": {"cell": {"a": 8.208, "c": 3.774}, "sites": [["In", "8h", 0.2182, 0.4114, 0], ["Se", "2a", 0, 0, 0]], "relaxed_in": "r²SCAN+rVV10", "starting_structure": "a calculated one from the Alexandria database", "slab": {"atoms": 15, "thickness_A": 17.4, "surface_cell": {"a": 3.77, "b": 6.1, "gamma": 72.0}}}, "values": {"surface_energy_J_per_m2": null, "work_function_eV": null}, "ground_state": {"method": "r²SCAN+rVV10", "program": "dft", "energy_above_hull_meV_per_atom": 115, "magnetic_order": "none"}, "notes_on_the_results": {"notes": ["More than 3.5 Å below the face, neighbouring atoms move 1.3 Å against each other as the slab relaxes, so it may no longer be a piece of this crystal. So its figures are unreliable, and none is given as a value."], "on_the_method": {"known_error": "None applies, since it gives no value."}}, "run_times": {"this_property": ["The learned potential PET-OMat, first guess at the structure, which DFT may not use (5 atoms): 13 s on 4 vCPUs (AMD EPYC).", "The learned potential PET-OMat, screening and relaxations of candidate slabs, 3 runs (at most 112 atoms): from 37 s (1 face) to 2.4 min (14 faces) on 16 vCPUs (AMD EPYC), summing to 3.9 min.", "r²SCAN+rVV10 relaxation in a fixed cell, 2 runs (cell with vacuum): 44 s (20 atoms, 50 k-points, 11 steps) and 5.5 min (30 atoms, 30 k-points, 36 steps) on 16 vCPUs (AMD EPYC).", "r²SCAN+rVV10 relaxation in a fixed cell (15 atoms, 60 k-points, cell with vacuum, 14 steps): 3.1 min on 4 vCPUs (AMD EPYC 9R45).", "r²SCAN+rVV10 single point, 3 runs (cell with vacuum): from 23 s (15 atoms, 135 k-points) to 2.1 min (30 atoms, 75 k-points) on 16 vCPUs, summing to 2.9 min.", "r²SCAN+rVV10 single point, 3 runs (5 atoms): from 38 s (1,680 k-points) to 55 s (1,620 k-points) on 4 vCPUs, summing to 2.3 min.", "r²SCAN+rVV10 relaxation in a fixed cell (40 atoms, 25 k-points, cell with vacuum, 7 steps): 1.7 min on 16 vCPUs (Intel Xeon).", "r²SCAN+rVV10 single point, 2 runs: 55 s (10 atoms, 896 k-points) and 2.4 min (40 atoms, 56 k-points, cell with vacuum) on 16 vCPUs (Intel Xeon).", "Together these used 5.2 vCPU-hours.", "These runs were for 4 cuts of its faces together."]}}